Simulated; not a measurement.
{"formula": "BiNi2SbO6", "space_group": "R3", "property": "effective masses", "method": {"name": "r²SCAN+U without spin–orbit coupling or phonons, as the bare bands' conductivity masses, averaged over each edge's carriers at 300 K", "program": "The DFT code and BoltzTraP2 26.3.1"}, "notes": ["A carrier's mass is the harmonic mean over directions.", "The distance to the next band is the least at one k-point, among the states within 0.1 eV of the edge.", "A density-of-states mass is that of one band with both spins which would hold as many carriers.", "Spin–orbit coupling on its heavy atoms can change the masses markedly.", "The moments are held in their order, which a real crystal may have lost at 300 K. Another order, even of nearly the same energy, can halve or double a heavy mass.", "These masses can depend strongly on the U, and with the same U two codes differed by a quarter in one of our tests. Real carriers in such a crystal may hop as small polarons, which are left out.", "Coordinates of k are in the reciprocal axes of the conventional cell.", "The remaining notes are on the crystal's structure and ground state.", "In our tests on oxides of divalent Mn or Ni, the gap in r²SCAN with a U was mostly too narrow, by up to 1.8 eV.", "With spin–orbit coupling a gap in r²SCAN+U is usually too narrow, so it needn't be nearer the real one than the gap without.", "r²SCAN+U can choose the wrong magnetic order, or give one to a crystal that really has none."], "caution": "Some of these results are doubtful; see the notes after them.", "values": {"electron_mass_mₑ": 3.6, "electron_masses_by_direction_mₑ": {"in the ab plane": 3.3, "along c": 4.7}, "electron_density_of_states_mass_mₑ": 3.0, "effective_density_of_conduction_states_at_300_K_per_cm3": 1.3e+20, "conduction_bottom_at": "zone-boundary point k = (0, 0, 1.5)", "distance_to_the_next_conduction_band_of_its_spin_eV": 0.36, "distance_to_the_conduction_bottom_of_the_other_spin_eV": 0.03, "hole_mass_mₑ": 4.2, "hole_masses_by_direction_mₑ": {"in the ab plane": 4.7, "along c": 3.5}, "hole_density_of_states_mass_mₑ": 7.4, "effective_density_of_valence_states_at_300_K_per_cm3": 5.1e+20, "valence_top_at": "near k = (0.04, 0.24, 1.47)", "distance_to_the_next_valence_band_of_its_spin_eV": 0.51, "distance_to_the_valence_top_of_the_other_spin_eV": 0.1}, "structure": {"cell": {"a": 5.339, "c": 14.487}, "sites": [["Bi", "3a", 0, 0, 0], ["Ni", "3a", 0, 0, 0.2098], ["Ni", "3a", 0, 0, 0.7193], ["Sb", "3a", 0, 0, 0.5174], ["O", "9b", 0.0038, 0.3419, 0.7891], ["O", "9b", 0.0771, 0.7138, 0.2779]], "relaxed_in": "r²SCAN+U (U = 2.4 eV on Ni)", "starting_structure": "a calculated one from the Alexandria database"}, "ground_state": {"method": "r²SCAN+U", "program": "dft", "energy_above_hull_meV_per_atom": 63, "magnetic_order": "ferrimagnetic"}, "notes_on_the_results": {"notes": ["The remaining notes are on the crystal's structure and ground state.", "Its opposed Ni moments are equal, as in an antiferromagnet, and it counts as ferrimagnetic only because no symmetry relates their sites."], "on_the_method": {"known_error": "We have no test on magnets or on bands as narrow as its electrons' and holes', whose masses depend strongly on the functional and the U, and whose real carriers often hop as small polarons."}}, "run_times": {"this_property": ["r²SCAN+U single point with band energies, 5 runs (10 atoms, 7×7×7 k-mesh, spin-polarised): from 22 s (bands at 78 k-points) to 40 s (bands at 301 k-points) on 16 vCPUs (AMD EPYC), summing to 2.8 min.", "r²SCAN+U single point with band energies (10 atoms, 7×7×7 k-mesh, bands at 1 k-point, spin-polarised): 35 s on 4 vCPUs (AMD EPYC).", "BoltzTraP2, band interpolation and Boltzmann transport (10 atoms, 6 bands, 602 irreducible k-points): 16 s on 4 vCPUs (AMD EPYC).", "Together these used 48 vCPU-minutes."]}}